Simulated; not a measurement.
{"formula": "Pd2IrSe2", "space_group": "Ibam", "property": "optical response and colour of a metal", "method": {"name": "r²SCAN", "program": "dft", "known_error": "In our tests on 21 metals, its reflectance near 633 nm missed the measured one by 4 percentage points in the median, but by 19 to 28 in copper, TiN and AuAl₂, and in an earlier test by 38 in VN."}, "notes": ["The spectrum is that of independent particles, without local fields or spin–orbit coupling. The free electrons' damping isn't calculated, but taken as 0.1 eV. The transitions between bands are smeared by 0.1 eV, and their lifetimes, which would smooth peaks and dips, are left out.", "A reflectance is a flat surface's at normal incidence, and the colour is that of its mirror reflection in daylight. They and ε are means over polarisations. The film is free-standing and has that mean ε, and the sunlight is AM1.5G. The sphere is far smaller than the wavelength, and a value for a range is a mean over photon energy.", "The lowest plasmon is taken as the first energy at which ε₁ rises through zero with an ε₂ under 2, or under 5 if that zero is sharp. The strongest peak of energy loss can lie far higher. Over 8 eV ε₁ often grazes zero, so the plasmon can be many eV wide, and another zero could have counted. Its energy hasn't been tested against measurement."], "structure": {"cell": {"a": 6.094, "b": 10.446, "c": 5.418}, "sites": [["Pd", "8j", 0.1231, 0.3864, 0], ["Ir", "4a", 0, 0, 0.25], ["Se", "8j", 0.2241, 0.1466, 0]], "relaxed_in": "r²SCAN", "starting_structure": "a calculated one from the Alexandria database"}, "values": {"unscreened_plasma_energy_of_free_electrons_eV": 3.22, "polarisation_of_plasmon_and_onset": "none, as they are those of the mean ε", "lowest_plasmon_eV": 20.0, "interband_onset_eV": null, "reflectance_percent": {"450 nm": 50, "550 nm": 53, "633 nm": 52, "650 nm": 53}, "permittivity_at_633_nm": {"ε1": 2.5, "ε2": 20}, "interband_ε2": {"0.5 eV": 31, "0.75 eV": 35, "1 eV": 25, "1.25 eV": 26, "1.5 eV": 23, "2 eV": 19, "3 eV": 13, "5 eV": 5.5}, "colour_CIELAB": {"L*": 78, "a*": -2, "b*": 2, "C*": 3}, "sunlight_absorbed_by_an_opaque_piece_percent": 46, "daylight_through_a_10_nm_film_percent": 23, "width_of_hyperbolic_range_eV": 0.0, "absorption_of_a_small_sphere_in_water_um2_per_um3": {"400 to 700 nm": 15, "700 to 1350 nm": 4.8}, "mean_interband_ε2_from_800_to_2500_nm": 28}, "ground_state": {"method": "r²SCAN", "program": "dft", "energy_above_hull_meV_per_atom": 126, "magnetic_order": "none"}, "notes_on_the_results": {"notes": ["The free electrons' plasma energy is 3.22 eV (3.2 along a, 3.3 along b and 3.2 along c). The mean ε₁ first rises through zero at 0.59 eV, but with an ε₂ of 39 that is too damped to count as a plasmon. The lowest zero that is sharp, or has little loss, is the plasmon at 20.00 eV.", "Up to 8 eV, the mean ε₂ of the transitions between bands has a local peak of 7.0 at 6.1 eV. It is already over 1 at 0.3 eV, the lowest energy that is looked at, so no onset is given. A clear window, in which it stays under 1 just above the plasmon, is looked for only where the plasmon lies under 5 eV.", "At 633 nm, by axis, ε is 7.6 + 21i along a, −2.3 + 20i along b and 2.2 + 18i along c. Depending on the polarisation, it reflects 51% along a, 56% along b and 51% along c, a contrast of 5 points.", "The absorption of a small sphere of it in water has no strong, clear peak between 0.5 and 5 eV, but rises to 54 μm² per μm³ by 5 eV. The sphere's plasmon needs ε₁ near −3.5 and a small ε₂.", "From 0.86 eV to 2.49 eV, ε₁ is negative for one polarisation and positive for another, and that is the widest of several such stretches. But to count as hyperbolic it has to be larger in size than ε₂ in both, and no such range is 0.05 eV wide. Within that stretch it comes nearest at 2.24 eV, where ε is 9.1 + 26i along a, −4.4 + 15i along b and 4.9 + 19i along c."]}, "run_times": {"this_property": ["r²SCAN single point with independent-particle optics (10 atoms, 384 k-points, 169 bands, k·p interpolation between the k-points): 7.1 min on 4 vCPUs (Intel Xeon)."]}}